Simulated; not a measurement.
{"formula": "Ca8AsP3I4", "space_group": "R-3m", "property": "point defect", "of": {"defect": "P vacancy"}, "method": {"name": "HSE06 supercell at one k-point, with the atoms held where r²SCAN+rVV10 left them after a search in PBEsol, and corrected for its size", "program": "VASP 6.6.1, with our DFT code for the band gap and the permittivities, and pydefect 0.10.1 for the correction", "known_error": "Seven anion vacancies' levels were 0.5 eV from measured ones on average."}, "notes": ["Charges from +3 to +1 were calculated, in a supercell of 64 atoms whose images lie 12.4 Å apart. There, at one mean-value k-point, away from Γ, VASP relaxed six defect structures with PBEsol, and then, with r²SCAN+rVV10, the best at each charge that the defect held. A relaxation stops, often at its first step in the second functional, once it is predicted to gain under 4 meV more in the first or 8 meV in the second, and that gain is counted. One that runs out of steps may have up to 50 meV left. The size correction (after Kumagai and Oba) uses a static permittivity of 9.9 to 11.7 by axis.", "The remaining notes are on the crystal's structure and ground state.", "The gap in r²SCAN+rVV10 is typically 20 to 30% too narrow, by our tests."], "caution": "Some of these results are doubtful; see the notes after them.", "values": {"host_band_gap_eV": 2.27, "stable_charges": [2, 1, 0], "further_charges_may_be_stable": true, "transition_levels": [{"charges": "+2/+1", "above_valence_band_eV": 0.93, "below_conduction_band_eV": 1.34}, {"charges": "+1/0", "above_valence_band_eV": null, "below_conduction_band_eV": null}]}, "structure": {"cell": {"a": 8.6, "c": 22.118}, "sites": [["Ca", "6c", 0, 0, 0.2697], ["Ca", "18h", 0.1648, 0.8352, 0.6026], ["As", "3a", 0, 0, 0], ["P", "9e", 0.5, 0, 0], ["I", "3b", 0, 0, 0.5], ["I", "9d", 0.5, 0, 0.5]], "relaxed_in": "r²SCAN+rVV10", "starting_structure": "a calculated one from the Alexandria database"}, "ground_state": {"method": "r²SCAN+rVV10", "program": "our DFT code", "energy_above_hull_meV_per_atom": 1, "magnetic_order": "none"}, "notes_on_the_results": {"notes": ["VASP then ran HSE06 on three of the defect's structures and on the perfect cell, with the atoms held. Those are the states that were stable in r²SCAN or might become so, and the hybrid hasn't tested any other charge. The valence-band top is the perfect cell's highest level, moved by r²SCAN's step from its k-point to the true top, and the gap of 2.3 eV is HSE06's by our DFT code. These values leave out spin–orbit coupling, which narrows the ground state's gap by 0.06 eV.", "As the Fermi level rises through the gap, the defect's charge goes from +2 to +1, then 0. (+2/+1) lies 0.93 eV above the valence-band top and 1.34 eV below the conduction-band bottom. (+1/0) isn't settled: at a charge of 0, its electron might trap itself in so polar a crystal, and no distortion that would trap it was calculated. It isn't known whether the defect can turn negative.", "Counting from the valence-band top, the study from r²SCAN+rVV10's energies, in the same gap, has (+2/+1) at 0.95 eV; (+1/0) not settled.", "At a charge of +2, with one unpaired electron and 66% of the atoms' spin on six Ca and two P, its 6 nearest Ca (at first 2.85 Å away) move about 0.2 Å outwards. At a charge of +1, its 6 nearest Ca (at first 2.85 Å away) move about 0.05 Å outwards.", "The study in r²SCAN has these doubts, which the hybrid hasn't tested. With the Fermi level at the valence-band top, I on P's site and a distant vacancy of I together cost 0.9 eV less, so there this vacancy may turn into such a pair."]}, "run_times": {"this_property": ["Our DFT code, r²SCAN single point, 2 runs (16 atoms): 11 s (25 k-points) and 24 s (108 k-points) on 4 vCPUs (Intel Xeon).", "Our DFT code, r²SCAN single point with band energies (16 atoms, 25 k-points, bands at 35 k-points): 10 s on 16 vCPUs (Intel Xeon).", "Our DFT code, r²SCAN single point with band energies, 2 runs (16 atoms): 10 s (25 k-points, bands at 3 k-points) and 22 s (50 k-points, bands at 4 k-points) on 4 vCPUs (Intel Xeon).", "Our DFT code, HSE06 single point (16 atoms, 25 k-points): 54 s on 16 vCPUs (Intel Xeon).", "Our DFT code, r²SCAN DFPT Γ-point phonons, permittivity and Born charges with their ground state (16 atoms, 50 k-points, further k-points of its own for the field's response): 1.8 min on 16 vCPUs (Intel Xeon).", "pydefect, finite-size charge corrections, 12 runs: 2 to 3 s each on 4 vCPUs (AMD EPYC), summing to 31 s.", "Its runs, timed or not, include those on the perfect crystal, and the semilocal search for the defect's structures."]}}